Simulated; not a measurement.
{"material": "amorphous Si₇₆Y₂₄ oxide", "family": "silicate glasses and oxynitrides", "design": {"base": "Si", "second": "Y", "second_percent": 24, "third": null, "third_percent": 0, "fourth": null, "fourth_percent": 0, "nitrogen": 0}, "nominal_atomic_percent": {"O": 65.28, "Si": 26.39, "Y": 8.33}, "method": "One cell of this glass, which learned potentials quenched from the melt and DFT then relaxed. One cell's values scatter about the glass's. Springs kept the hot anions from pairing. So fast a quench leaves more disorder than a real glass has, and the composition may really crystallise or unmix. VASP then calculated the cells in r²SCAN+rVV10 at one k-point, without spin. A cell counts as relaxed if no force is over 0.15 eV/Å. A learned potential proposes how the ions follow a strain or a field, and directions in which it slides are pinned. That can leave one cell's modulus a fifth too high. The moduli are Voigt's averages, an upper bound. Neighbours are counted within 1.32 times the cation's usual distance to its three nearest anions, and their means are over the cations. The mean bond length averages each kind of bond's median. The formation energy is from the elements' crystals and molecules, whose runs had their own cutoff and k-meshes, with no correction. The electrons' responses are plain r²SCAN's. The spectrum is of independent electrons on a finer mesh, with the empty bands raised by HSE06's shift. Tauc's line is fitted where α is 30,000 to 200,000 per cm, and no gap is given where it ends well below the cells' lowest transitions. The index is at 633 nm, from ε∞ in a finite field, with that spectrum's dispersion.", "check_against_measurements": {"summary": "Against measurements on dense films and bulk glasses of oxides and oxynitrides, this method's mean error, and its root-mean-square error in a change, were: density 1% low and 5% (45 cases); Young's modulus 18% low and 21% (29 cases); index 1% high and 3% (34 cases); dielectric constant κ 3% low and 37% (76 cases); Tauc gap 13% low and 23% (31 cases, and 1 with no value). Over amorphous materials of all sorts, they were 1% high and 2% for 50 bond lengths, and 1% high and 13% for 53 coordination numbers. No formation energy or thermal conductivity was compared.", "properties": {"density": {"bar": "met", "least_change_taken_as_resolved": "12%"}, "Young's modulus": {"bar": "missed, with an error in a change of 21% (23% among films), against a bar of 11% and 64% for predicting no change", "least_change_taken_as_resolved": "26%"}, "refractive index": {"bar": "missed, with an error in a change of 4.1% among films, against a bar of 3.5% and 19% for predicting no change", "least_change_taken_as_resolved": "7%"}, "dielectric constant κ": {"bar": "missed, with an error in a change of 37% (45% among films), against a bar of 15% and 90% for predicting no change", "least_change_taken_as_resolved": "45%"}, "Tauc gap": {"bar": "missed, with an error in a change of 23%, against a bar of 9% and 39% for predicting no change", "least_change_taken_as_resolved": "26%"}, "mean bond length": {"bar": "missed, with an error in a change of 2.7% among films, against a bar of 2% and 22% for predicting no change", "least_change_taken_as_resolved": "4%"}, "mean coordination number": {"bar": "missed, with an error in a change of 13% (15% among films), against a bar of 10% and 69% for predicting no change", "least_change_taken_as_resolved": "17%"}}}, "atoms_in_the_cell": {"O": 64, "Si": 26, "Y": 8}, "density_g_per_cm3": 2.864, "youngs_modulus_gpa": 62.945, "mean_coordination": 4.471, "mean_bond_length_angstrom": 1.839, "formation_energy_ev_per_atom": -3.15, "static_dielectric_constant": 6.326, "refractive_index": 1.576, "tauc_gap_ev": 6.545, "bulk_modulus_gpa": 42.756, "shear_modulus_gpa": 25.085, "electronic_dielectric_constant": 2.447, "hse06_gap_between_levels_at_gamma_ev": 5.774, "failures": [], "structure_from_the_learned_potential": {"cubic_cell_side_angstrom": 11.336, "positions_angstrom": {"O": [[8.656, 9.361, 7.796], [6.967, 8.191, 9.3], [7.829, 4.233, 8.069], [0.544, 6.944, 3.805], [2.047, 9.988, 9.65], [5.998, 1.837, 0.699], [7.126, 3.503, 5.577], [1.623, 6.566, 6.167], [6.756, 10.828, 2.932], [10.754, 9.876, 6.316], [11.158, 2.337, 2.967], [4.315, 4.788, 4.667], [2.516, 0.574, 2.515], [8.211, 5.736, 1.848], [9.224, 0.056, 2.035], [8.089, 7.203, 5.564], [6.301, 9.115, 4.771], [0.116, 0.472, 4.616], [0.471, 4.147, 1.258], [11.207, 9.531, 3.599], [9.163, 3.31, 1.397], [6.086, 6.627, 3.994], [1.894, 6.299, 0.836], [0.457, 5.38, 10.007], [2.024, 8.719, 2.348], [9.931, 6.101, 8.342], [3.818, 8.078, 0.522], [8.015, 8.079, 3.008], [0.011, 10.432, 0.026], [3.904, 11.065, 8.148], [6.705, 3.754, 10.427], [5.178, 6.494, 10.253], [4.694, 9.107, 2.672], [2.001, 8.835, 4.936], [9.407, 7.734, 0.661], [2.887, 1.923, 4.824], [6.819, 7.634, 0.656], [6.645, 3.705, 2.364], [9.55, 2.543, 5.833], [8.993, 10.618, 4.523], [4.059, 7.31, 5.548], [8.439, 9.939, 10.247], [4.437, 11.084, 4.301], [2.637, 6.812, 9.749], [5.487, 1.47, 6.916], [9.455, 4.063, 9.984], [6.481, 10.768, 8.421], [4.864, 1.956, 3.175], [7.814, 6.061, 10.15], [9.98, 0.347, 8.228], [2.722, 8.754, 7.39], [10.977, 3.592, 8.023], [0.484, 7.924, 10.611], [8.816, 4.089, 3.824], [1.529, 4.55, 4.271], [4.105, 3.705, 1.399], [10.952, 9.37, 8.901], [4.328, 8.804, 9.436], [10.794, 5.117, 5.566], [5.35, 1.52, 9.534], [7.948, 1.557, 10.05], [11.001, 1.666, 0.542], [3.645, 6.715, 2.96], [7.936, 1.561, 3.878]], "Si": [[4.549, 6.314, 4.341], [7.52, 9.692, 8.948], [8.179, 4.219, 2.315], [8.23, 0.063, 3.299], [1.095, 8.452, 3.655], [6.621, 7.123, 10.487], [8.339, 2.827, 4.779], [1.359, 6.511, 10.719], [3.543, 8.14, 2.098], [10.582, 10.491, 4.829], [5.302, 0.575, 8.201], [0.77, 5.798, 4.979], [3.255, 9.677, 8.602], [8.175, 7.331, 1.58], [10.654, 4.796, 9.03], [10.084, 10.17, 7.75], [3.535, 0.985, 3.662], [6.486, 2.126, 10.511], [5.356, 2.842, 1.837], [7.899, 4.51, 9.653], [2.622, 7.85, 6.067], [5.533, 10.054, 3.684], [7.177, 7.777, 4.391], [3.938, 7.528, 10.354], [10.786, 2.98, 1.488], [0.629, 9.524, 10.215]], "Y": [[9.378, 0.314, 11.219], [5.023, 2.88, 5.349], [0.447, 2.678, 4.974], [9.197, 2.327, 8.066], [8.815, 5.402, 6.341], [0.429, 0.256, 2.194], [9.559, 7.754, 9.901], [2.337, 4.711, 2.152]]}}, "structure_relaxed_by_dft": {"cubic_cell_side_angstrom": 11.265, "positions_angstrom": {"O": [[8.612, 9.26, 7.754], [6.944, 8.114, 9.28], [7.757, 4.191, 8.061], [0.548, 6.864, 3.716], [2.074, 9.922, 9.6], [5.969, 1.777, 0.734], [7.088, 3.533, 5.561], [1.573, 6.555, 6.115], [6.688, 10.758, 2.909], [10.7, 9.72, 6.25], [11.089, 2.316, 2.958], [4.27, 4.753, 4.537], [2.5, 0.579, 2.518], [8.186, 5.729, 1.855], [9.168, 0.067, 2.038], [8.02, 7.205, 5.597], [6.227, 9.073, 4.775], [0.133, 0.427, 4.596], [0.434, 4.186, 1.28], [11.08, 9.441, 3.529], [9.08, 3.274, 1.382], [6.068, 6.601, 3.952], [2.006, 6.227, 0.782], [0.49, 5.308, 9.932], [1.967, 8.679, 2.239], [9.863, 6.043, 8.314], [3.796, 8.118, 0.441], [8.003, 8.075, 3.04], [0.027, 10.37, 0.037], [3.873, 11.029, 8.045], [6.653, 3.718, 10.423], [5.15, 6.43, 10.221], [4.626, 9.087, 2.642], [1.988, 8.785, 4.818], [9.382, 7.74, 0.69], [2.852, 1.922, 4.847], [6.779, 7.612, 0.708], [6.582, 3.711, 2.35], [9.482, 2.486, 5.788], [8.91, 10.569, 4.529], [4.022, 7.255, 5.492], [8.411, 9.884, 10.191], [4.388, 11.019, 4.334], [2.632, 6.78, 9.603], [5.537, 1.483, 6.879], [9.417, 4.004, 9.947], [6.439, 10.684, 8.374], [4.829, 1.948, 3.195], [7.79, 6.001, 10.169], [9.935, 0.32, 8.119], [2.661, 8.749, 7.288], [10.905, 3.526, 7.951], [0.513, 7.857, 10.57], [8.771, 4.076, 3.8], [1.496, 4.495, 4.282], [4.051, 3.64, 1.378], [10.916, 9.29, 8.848], [4.343, 8.733, 9.271], [10.665, 5.13, 5.543], [5.285, 1.5, 9.496], [7.884, 1.53, 9.969], [10.957, 1.678, 0.53], [3.624, 6.704, 2.89], [7.833, 1.571, 3.852]], "Si": [[4.523, 6.292, 4.262], [7.482, 9.615, 8.904], [8.121, 4.21, 2.301], [8.154, 0.073, 3.288], [1.061, 8.386, 3.556], [6.59, 7.065, 10.478], [8.28, 2.825, 4.748], [1.396, 6.446, 10.622], [3.502, 8.121, 2.017], [10.503, 10.386, 4.787], [5.284, 0.576, 8.147], [0.727, 5.762, 4.944], [3.242, 9.632, 8.501], [8.154, 7.326, 1.611], [10.6, 4.727, 8.971], [10.042, 10.058, 7.685], [3.498, 0.983, 3.683], [6.431, 2.091, 10.47], [5.315, 2.808, 1.845], [7.859, 4.457, 9.648], [2.584, 7.824, 5.982], [5.468, 10.001, 3.678], [7.136, 7.76, 4.399], [3.929, 7.493, 10.228], [10.713, 2.98, 1.49], [0.656, 9.455, 10.165]], "Y": [[9.324, 0.334, 11.161], [4.991, 2.893, 5.341], [0.464, 2.618, 4.983], [9.109, 2.27, 7.987], [8.708, 5.384, 6.335], [0.43, 0.238, 2.162], [9.519, 7.69, 9.859], [2.333, 4.67, 2.17]]}}, "run_times": ["melt and quench on the learned potential PET-MAD-S 1.6 (with VASP's single points, to correct its pressure), 6 runs (98 atoms): 5,179 to 6,313 s each on 4 vCPUs (AMD EPYC).", "r²SCAN+rVV10 relaxation in VASP, 6 runs (98 atoms): 422 to 1,235 s each on 16 vCPUs (AMD EPYC, Intel Xeon).", "r²SCAN response to a field in VASP, 4 runs (98 atoms): 1,489 to 3,008 s each on 16 vCPUs (AMD EPYC).", "r²SCAN+rVV10 force constants in VASP, 4 runs (98 atoms): 457 to 788 s each on 16 vCPUs (AMD EPYC, Intel Xeon).", "r²SCAN+rVV10 elastic constants in VASP, 6 runs (98 atoms): 714 to 1,422 s each on 16 vCPUs (AMD EPYC, Intel Xeon).", "HSE06 levels in VASP, 4 runs (98 atoms): 164 to 326 s each on 16 vCPUs (AMD EPYC).", "r²SCAN optical spectrum in VASP, 4 runs (98 atoms): 398 to 741 s each on 16 vCPUs (AMD EPYC, Intel Xeon).", "r²SCAN response to a field in VASP (again, by damped steps, as the Born charges had missed their sum rule) (98 atoms): 3,013 s on 16 vCPUs (AMD EPYC)."]}